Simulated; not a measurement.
{"formula": "RbNaPbO3", "space_group": "C2/c", "property": "band gap", "method": {"name": "HSE06, without phonons or spin–orbit coupling, but for the values that name the coupling", "program": "dft", "known_error": "In our tests on 150 semiconductors to which it gave 1 to 4 eV, HSE06 missed the measured gap by 0.3 eV on average, and was up to about 1 eV too narrow in ionic ones."}, "notes": ["The change that spin–orbit coupling makes to the gap is from HSE06 made self-consistent with it.", "Coordinates of k are in the reciprocal axes of the conventional cell."], "structure": {"cell": {"a": 6.027, "b": 11.792, "c": 5.923, "beta": 99.94}, "sites": [["Rb", "4e", 0, 0.2412, 0.25], ["Na", "4e", 0, 0.9266, 0.25], ["Pb", "4e", 0, 0.5624, 0.25], ["O", "4e", 0, 0.7343, 0.25], ["O", "8f", 0.2283, 0.467, 0.495]], "relaxed_in": "r²SCAN", "starting_structure": "a calculated one, made by putting other elements into a structure from the Materials Project or the Crystallography Open Database and relaxing it with the learned potential PET-OMat"}, "values": {"band_gap_eV": 2.66, "gap_type": "direct", "valence_top_at": "Γ", "conduction_bottom_at": "Γ", "least_direct_gap_eV": 2.66, "band_gap_with_spin_orbit_eV": 2.68, "least_direct_gap_with_spin_orbit_eV": 2.68}, "ground_state": {"method": "r²SCAN", "program": "dft", "energy_above_hull_meV_per_atom": 31, "band_gap_eV": 1.6, "band_gap_with_spin_orbit_eV": 1.61, "magnetic_order": "none"}, "notes_on_the_results": {"notes": ["The valence bands are as high at a point near k = (0, 0.53, 0), to within 0.01 eV."]}, "run_times": {"this_property": ["HSE06 single point with band energies, 2 runs (12 atoms): 12 s (3×3×3 k-mesh, bands at 1 k-point) and 24 s (45 k-points, bands at 6 k-points) on 16 vCPUs (Intel Xeon).", "HSE06+SOC single point with band energies (12 atoms, 3×3×3 k-mesh, bands at 1 k-point): 53 s on 16 vCPUs (Intel Xeon).", "Together these used 24 vCPU-minutes."]}}